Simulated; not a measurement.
{"formula": "Pd3InBi2", "space_group": "Cmcm", "property": "orbital make-up of the electronic states", "method": {"name": "r²SCAN, with Löwdin's projections of the states", "program": "our DFT code", "known_error": "In our tests on 61 crystals, our DFT code and VASP agreed within 0.05 eV on a centre and 1 point on a share nine times in ten, but another choice of orbitals often changes a share by 10 to 60% of itself, and typically moves a centre by 0.1 eV, or by 0.3 for an early metal's d and 0.7 for a metal's p."}, "notes": ["Our DFT code projects the states on free atoms' orbitals, made orthogonal by Löwdin's method, and our own script averages over energy, so counts and shares are approximate.", "A shell's centre is the mean energy of the middle 80% of its filled states, over all its element's atoms, and its marks are the means around their 10% and 90% points. Its count includes its share of the bonds, so a formally empty shell has one too.", "Energies are from the Fermi level, and states are counted down to −12 eV, or −17 for In 5s, In 5p, Bi 6s and Bi 6p. A shell may have gaps between its marks, so its centre is a mean and needn't be a level. Weight in a distant band can pull a mark far out, and the centre too.", "Densities of states are of both spins, and are converged to about 5%, except beside narrow peaks and in dips. Those at the Fermi level are averaged over about 0.1 eV, so beside a steep edge they take in its tail.", "The rest of the states lies in shells that aren't named, such as most elements' outer s, or in no orbital, as between the atoms. Most metals' empty p shells aren't projected on, so their neighbours' counts and shares take in part of that weight.", "These states are calculated without spin–orbit coupling, which would split Bi 6p and In 5p."], "structure": {"cell": {"a": 12.686, "b": 7.251, "c": 5.666}, "sites": [["Pd", "4a", 0, 0, 0], ["Pd", "8e", 0.3394, 0, 0], ["In", "4c", 0, 0.3365, 0.25], ["Bi", "8g", 0.1656, 0.8336, 0.25]], "relaxed_in": "r²SCAN", "starting_structure": "a calculated one from the Alexandria database"}, "values": {"filled_shells": {"Pd 4d": {"electrons_per_atom": 9.3, "centre_eV": -3.2, "lower_mark_eV": -4.7, "upper_mark_eV": -1.9}, "In 5s": {"electrons_per_atom": 1.3, "centre_eV": -5.62, "lower_mark_eV": -7.0, "upper_mark_eV": -1.5}, "In 5p": {"electrons_per_atom": 1.8, "centre_eV": -3.03, "lower_mark_eV": null, "upper_mark_eV": -0.5}, "Bi 6s": {"electrons_per_atom": 1.8, "centre_eV": -11.07, "lower_mark_eV": -12.2, "upper_mark_eV": -4.8}, "Bi 6p": {"electrons_per_atom": 3.1, "centre_eV": -3.22, "lower_mark_eV": -5.5, "upper_mark_eV": -0.6}}, "states_at_the_fermi_level_per_eV_per_atom": 0.46, "mean_states_per_eV_per_atom_in_ranges_from_the_fermi_level": {"−1.5 to 0 eV": 0.46, "−0.3 to 0 eV": 0.46, "0 to 0.3 eV": 0.46, "0 to 1.5 eV": 0.38}, "shares_at_the_fermi_level_percent": {"Bi 6p": 36, "Pd 4d": 34, "In 5p": 15, "Bi 6s": 5, "In 5s": 4, "the rest": 6}, "states_at_the_fermi_level_per_eV_per_atom_of_its_element": {"Pd 4d": 0.31, "In 5s": 0.11, "In 5p": 0.42, "Bi 6s": 0.064, "Bi 6p": 0.5}}, "ground_state": {"method": "r²SCAN", "program": "our DFT code", "energy_above_hull_meV_per_atom": 36, "magnetic_order": "none"}, "notes_on_the_results": {"notes": ["Part of In 5p lies far down, among the s bands, which pull its lower mark down to −7.2 eV, so that isn't given as a value.", "Within 1.5 eV of the Fermi level the density of states, per eV and atom and averaged over about 0.1 eV, is highest (0.53) at −1.10 eV. Within 1.5 eV of the Fermi level it is lowest (0.25) at +1.35 eV."]}, "run_times": {"this_property": ["Our DFT code, r²SCAN single point with density of states (12 atoms, 252 k-points, 1,452-point k-mesh for the density of states): 30 s on 16 vCPUs (AMD EPYC)."]}}